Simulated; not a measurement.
{"formula": "LaFe12", "space_group": "I4/mmm", "property": "magnetic ground state among collinear orders", "method": {"name": "r²SCAN", "program": "dft", "known_error": "On metals of V to Ni other than oxides and halides in our tests, it told rightly whether a magnet has a net moment or is an antiferromagnet in 82 of 96, made strong magnets' net moments 14% too large on average, and gave moments to 13 of 22 that have no magnetic order. Its competing phases and elements may have used any of our builds. Put on one zero, their energies agreed within 0.13 meV per atom in nine of ten, but about one magnetic run in fifty ended in another state."}, "notes": ["The moments are spins alone, and a site's is that within a sphere whose radius is about 0.4 of its atom's shortest bond.", "A label such as Fe1 counts that element's sites, in the structure's order.", "Moments that are too large can reverse the polarisation's sign, as they do in iron.", "r²SCAN puts the magnetic metals Cr, Fe and Co too low in energy beside many of their compounds, so one that has been made can seem unstable, most of all where that element is among its competing phases.", "In our tests r²SCAN made most magnetic metals' net moments too large, a few by over half. A weak moment can be several times too large, and even a large one may not be real."], "caution": "Some of these results are doubtful; see the notes after them.", "structure": {"cell": {"a": 8.645, "c": 4.757}, "sites": [["La", "2a", 0, 0, 0], ["Fe", "8f", 0.25, 0.25, 0.25], ["Fe", "8i", 0.3598, 0, 0], ["Fe", "8j", 0.2619, 0.5, 0]], "relaxed_in": "r²SCAN", "starting_structure": "a guess, made by putting other elements into another crystal's structure, and relaxing or resizing it with learned potentials"}, "values": {"magnetic_order": "ferromagnetic", "kind_of_order_is_decided_in_this_method": true, "net_moment_μB_per_formula_unit": 30.59, "magnetisation_T": 2.0, "site_moments_μB": {"La": -0.38, "Fe1": 2.61, "Fe2": 2.9, "Fe3": 2.82}, "spin_polarisation_at_fermi_level_percent": -53, "list_of_orders": [{"order": "parallel spins", "energy_meV_per_magnetic_atom": 0}, {"order": "spins opposed in all of the Fe1–Fe1 pairs at 2.38 Å, none of the Fe2–Fe2 pairs at 2.42 Å, half of the Fe1–Fe3 pairs at 2.47 Å and none of the Fe1–Fe1 pairs at 4.32 Å", "energy_meV_per_magnetic_atom": 195}, {"order": "spins opposed in all of the Fe1–Fe1 pairs at 2.38 Å, none of the Fe2–Fe2 pairs at 2.42 Å, half of the Fe1–Fe3 pairs at 2.47 Å and all of the Fe1–Fe1 pairs at 4.32 Å", "energy_meV_per_magnetic_atom": 202}]}, "ground_state": {"method": "r²SCAN", "program": "dft", "energy_above_hull_meV_per_atom": 84}, "notes_on_the_results": {"notes": ["By their coarse meshes of k-points, the list's energies can be several meV off.", "The polarisation is averaged over about 0.1 eV, and is negative since it favours the minority spin.", "The opposed moments on La are too small to count in the order's name, and over 0.5 μB they would make it ferrimagnetic.", "This is the lowest state found from 23 collinear starts. The list's distances and energies, per Fe, are from rougher runs with fewer k-points, on the structure relaxed from parallel spins. With the two compared states relaxed and with the full k-points, the best other state (spins opposed in all of the Fe1–Fe1 pairs at 2.38 Å, none of Fe2–Fe2 at 2.42 Å, half of Fe1–Fe3 at 2.47 Å and all of Fe1–Fe1 at 4.32 Å) lies 189 meV per Fe higher. The list leaves out further states, from +234 up."]}}